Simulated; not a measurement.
{"formula": "C16H10N4O4", "space_group": "P-1", "property": "point defect", "of": {"defect": "H vacancy", "site": ["H", "2i", 0.1949, 0.6232, 0.3283]}, "method": {"name": "r²SCAN+rVV10 supercell at one k-point, searched from several starting structures in PBEsol, corrected for its size, and set against HSE06's band edges", "program": "VASP 6.6.1, with our DFT code for the band edges and the permittivity, and pydefect 0.10.1 for the correction"}, "notes": ["Only the nearest neighbours are listed, so longer bonds may be left out.", "The remaining notes are on the crystal's structure and ground state.", "In a crystal of molecules, the gap in r²SCAN+rVV10 was typically 35 to 45% narrower than by G₀W₀ in our tests."], "caution": "Some of these results are doubtful; see the notes after them.", "structure": {"cell": {"a": 7.864, "b": 9.942, "c": 10.54, "alpha": 108.08, "beta": 106.39, "gamma": 100.33}, "sites": [["C", "2i", 0.0148, 0.2859, 0.4235], ["C", "2i", 0.0796, 0.834, 0.824], ["C", "2i", 0.1882, 0.8973, 0.3293], ["C", "2i", 0.2078, 0.6386, 0.2336], ["C", "2i", 0.2138, 0.7736, 0.2197], ["C", "2i", 0.2214, 0.9543, 0.9554], ["C", "2i", 0.2203, 0.5229, 0.1254], ["C", "2i", 0.24, 0.5497, 0.0075], ["C", "2i", 0.2379, 0.7899, 0.0975], ["C", "2i", 0.2599, 0.4366, 0.8937], ["C", "2i", 0.29, 0.0921, 0.9531], ["C", "2i", 0.2938, 0.0479, 0.5726], ["C", "2i", 0.277, 0.9367, 0.0866], ["C", "2i", 0.4037, 0.208, 0.0801], ["C", "2i", 0.4457, 0.7015, 0.6596], ["C", "2i", 0.4434, 0.1808, 0.2055], ["H", "2i", 0.0371, 0.7242, 0.4937], ["H", "2i", 0.034, 0.397, 0.4235], ["H", "2i", 0.145, 0.2588, 0.4368], ["H", "2i", 0.1548, 0.0355, 0.5754], ["H", "2i", 0.1949, 0.6232, 0.3283], ["H", "2i", 0.2121, 0.4156, 0.1322], ["H", "2i", 0.2491, 0.109, 0.8536], ["H", "2i", 0.3413, 0.1475, 0.5541], ["H", "2i", 0.3893, 0.0495, 0.6704], ["H", "2i", 0.4603, 0.3169, 0.0834], ["O", "2i", 0.0634, 0.2373, 0.177], ["O", "2i", 0.0776, 0.9637, 0.3004], ["O", "2i", 0.1254, 0.8195, 0.7096], ["O", "2i", 0.2973, 0.921, 0.4606], ["N", "2i", 0.2495, 0.6795, 0.993], ["N", "2i", 0.2816, 0.3467, 0.8043], ["N", "2i", 0.3557, 0.6054, 0.5519], ["N", "2i", 0.3848, 0.0479, 0.209]], "relaxed_in": "r²SCAN+rVV10", "starting_structure": "a measured one from the Crystallography Open Database"}, "values": {"stable_charges": null, "transition_levels": null, "formation_energy_with_fermi_level_at_valence_band_top_eV": null, "formation_energy_with_fermi_level_in_mid_gap_eV": null}, "ground_state": {"method": "r²SCAN+rVV10", "program": "our DFT code", "energy_above_hull_meV_per_atom": 319, "magnetic_order": "none"}, "notes_on_the_results": {"notes": ["Charges from +3 to −1 were calculated, in a supercell of 136 atoms whose images lie 11.2 Å apart. There, at one mean-value k-point, away from Γ, VASP relaxed eleven defect structures with PBEsol, and then, with r²SCAN+rVV10, the best at each charge that the defect held. A relaxation stops, often at its first step in the second functional, once it is predicted to gain under 4 meV more in the first or 8 meV in the second, and that gain is counted. One that runs out of steps may have up to 50 meV left. The size correction (after Kumagai and Oba) uses a static permittivity of 2.9 to 3.8 by axis. Of three sites it is on the one that is lowest at a charge of +1, by 0.46 and 0.81 eV in PBEsol. Its other charges were started only there, and on another site its levels may differ. Of the ten sites that H has, only three were calculated.", "The band edges are HSE06's, by our DFT code, 4.1 eV apart. Aligned by the mean electrostatic potential, HSE06's valence-band top lies 0.40 eV below r²SCAN+rVV10's, and its conduction-band bottom 0.39 eV above r²SCAN+rVV10's, whose gap is 3.30 eV with the supercell's settings. Unless it is said below, a deep level stays put while those edges move, so its depth changes by that edge's shift.", "The defect's levels aren't settled, since at a charge of +3 the whole cell rearranged. Started from the same rearrangement, the perfect supercell gains nothing that matters in PBEsol, so the rearrangement is the defect's own, and reaches too far for this cell.", "The study goes on without counting those runs of the defect, so none of the numbers below is settled. That leaves no calculated state at a charge of +3, though one there may be stable. It may lie far lower, so any formation energy below may be far too high, and any charge beyond those that were calculated is a guess. As the Fermi level rises through the gap, the defect's charge goes from +1 to 0, then −1. (+1/0) lies 2.16 eV above the valence-band top and 1.93 eV below the conduction-band bottom. (0/−1) lies 3.71 eV above the valence-band top and 0.37 eV below the conduction-band bottom.", "At a charge of +1, one N atom nearby moves 1.7 Å towards the site, and then has 2 C at 1.16 to 1.38 Å. At a charge of 0, with one unpaired electron and 47% of the atoms' spin on two C and one N, one N atom nearby moves 1.7 Å, and then has 2 C at 1.20 to 1.34 Å. At a charge of −1, one N atom nearby moves 1.8 Å, and then has 2 C at 1.23 to 1.32 Å.", "Formation energy, not settled: 1.63 eV with the Fermi level in mid-gap (−0.42 eV at the valence-band top and 1.37 eV at the conduction-band bottom), with a chemical potential, counted from the element at 0 K, of −0.59 eV for H, in equilibrium with elemental C, solid C₃H₃O₃N₃ from the Materials Project, solid NH₄CH₂O₂N from the Materials Project and solid NH₄HCO₃ from the Materials Project. By these energies the crystal can't form from H₂, N₂ and O₂ at 1000 K and 1 bar (−0.71 eV for H, −1.03 eV for N and −1.10 eV for O), so, of the growths that its competing phases allow, the one that needs the least of those gases is taken, whether or not it is the best. Where the energy is below zero, the defect would form until it had moved the Fermi level. These energies put the crystal 318 meV per atom above its competing phases of other formulas, so it is taken as level with them, which narrows the chemical potentials' range or fixes them.", "At a charge of 0 the defect can capture a hole from the valence-band top, which frees 2.16 eV. Its luminescence isn't settled, since its levels aren't, so these numbers are only for information. The atoms then move, by 2.6 amu^½ Å in mass-weighted distance, and give 0.53 eV to phonons, so the emission peaks at 1.63 eV. Of that relaxation, 0.10 eV is the correction for the cell's size, mostly for the ions' polarisation beyond it. The motion and its forces are only those within the cell. By the forces that set off that motion, the phonons' mean energy is 121 meV, and so the Huang–Rhys factor is 4.4. That makes the band 0.60 eV wide at half its height in the cold, and 0.60 eV at 300 K. The two states' parabolas cross 1.3 eV up, which is the classical barrier to capture without light. Any error in HSE06's gap passes into these energies.", "At a charge of +3 at least one starting structure didn't settle, or rearranged the whole cell, and is left out.", "The remaining notes are on the crystal's structure and ground state.", "Its volume ends 9% smaller than in the measured structure from which it began. The calculation leaves out thermal and zero-point expansion."], "on_the_method": {"known_error": "This sort of defect wasn't checked systematically, but donors' levels deeper than 0.1 eV were 0.4 eV from measured ones on average, and anion vacancies' 0.6 eV; formation energies were 0.5 eV off for Schottky and Frenkel pairs, nearly all in halides, and a like calculation of neutral oxygen vacancies was 0.8 eV off."}}, "run_times": {"this_property": ["Our DFT code, r²SCAN single point, 2 runs (68 atoms): 18 s (18 k-points) and 39 s (72 k-points) on 16 vCPUs (Intel Xeon).", "Our DFT code, r²SCAN single point with band energies, 4 runs (68 atoms): from 28 s (36 k-points, bands at 4 k-points) to 73 s (18 k-points, bands at 77 k-points) on 16 vCPUs (Intel Xeon), summing to 2.9 min.", "Our DFT code, HSE06 single point with band energies (68 atoms, 12 k-points, bands at 2 k-points): 3.5 min on 32 vCPUs (AMD EPYC).", "Our DFT code, r²SCAN DFPT Γ-point phonons, permittivity and Born charges with their ground state (68 atoms, 18 k-points, further k-points of its own for the field's response): 6.2 min on 16 vCPUs (Intel Xeon).", "pydefect, finite-size charge corrections, 12 runs: 2 to 3 s each on 4 vCPUs, summing to 28 s.", "Its runs, timed or not, include those on the perfect crystal, and any on an element, but not those behind its hull of competing phases."]}}